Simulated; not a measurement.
{"formula": "LiMg2RuH7", "space_group": "P6_3/mmc", "property": "point defect", "of": {"defect": "Sc on Mg's site"}, "method": {"name": "HSE06 supercell at one k-point, with the atoms held where r²SCAN left them after a search in PBEsol, and corrected for its size", "program": "VASP 6.6.1, with our DFT code for the band gap and the permittivities, and pydefect 0.10.1 for the correction"}, "notes": ["Charges from +1 to −3 were calculated, in a supercell of 88 atoms whose images lie 9.4 Å apart. There, at one mean-value k-point, away from Γ, VASP relaxed 23 defect structures with PBEsol, and then, with r²SCAN, the best at each charge that the defect held. A relaxation stops, often at its first step in the second functional, once it is predicted to gain under 4 meV more in the first or 8 meV in the second, and that gain is counted. One that runs out of steps may have up to 50 meV left. The size correction (after Kumagai and Oba) uses a static permittivity of 6 to 22 by axis.", "VASP then ran HSE06 on four of the defect's structures and on the perfect cell, with the atoms held. Those are the states that were stable in r²SCAN or might become so, with any other spin that lay lowest in PBEsol but that neither of the two could hold, and the hybrid hasn't tested any other charge. The valence-band top is the perfect cell's highest level, moved by r²SCAN's step from its k-point to the true top, and the gap of 4.5 eV is HSE06's by our DFT code.", "Where Sc has a partly filled d or f shell, its levels are less sure, since its structures and spins come from semilocal functionals, and a hybrid too can misplace such a shell.", "Each charge's spin was chosen at a k-point that splits degenerate levels, and in PBEsol unless another came close there, so a higher one may be the true one. Only the nearest neighbours are listed, so longer bonds may be left out.", "In such a compound of Ru, HSE06's gap may be too wide as well as too narrow, and the levels' depths err with it.", "The remaining notes are on the crystal's structure and ground state.", "The gap in r²SCAN is typically 20 to 30% too narrow, by our tests."], "caution": "Some of these results are doubtful; see the notes after them.", "values": {"host_band_gap_eV": 4.54, "stable_charges": [1, 0, -1], "transition_levels": [{"charges": "+1/0", "above_valence_band_eV": 3.79, "below_conduction_band_eV": 0.76}, {"charges": "0/-1", "above_valence_band_eV": 4.26, "below_conduction_band_eV": 0.29}]}, "structure": {"cell": {"a": 4.676, "c": 10.605}, "sites": [["Li", "2b", 0, 0, 0.25], ["Mg", "4f", "1/3", "2/3", 0.0755], ["Ru", "2a", 0, 0, 0], ["H", "2c", "1/3", "2/3", 0.25], ["H", "12k", 0.1658, 0.3316, 0.5951]], "relaxed_in": "r²SCAN", "starting_structure": "a measured one, of the deuterated compound, from the Crystallography Open Database"}, "ground_state": {"method": "r²SCAN", "program": "our DFT code", "energy_above_hull_meV_per_atom": 0, "magnetic_order": "none"}, "notes_on_the_results": {"notes": ["As the Fermi level rises through the gap, the defect's charge goes from +1 to 0, then −1. (+1/0) lies 3.79 eV above the valence-band top and 0.76 eV below the conduction-band bottom. (0/−1) lies 4.26 eV above the valence-band top and 0.29 eV below the conduction-band bottom.", "Counting from the valence-band top, the study from r²SCAN's energies, in the same gap, has (+1/0) at 3.45 eV; (0/−1) unsettled at 4.45 eV. That study's energy at a charge of 0 isn't plain r²SCAN's, whose self-interaction tends to spread a carrier. The trapped electron's energy is taken from its orbital, as calculated in the same structure without that carrier. Not all of that study's levels are settled.", "At a charge of +1, it has 10 H at 1.90 to 2.31 Å, where Mg had 10 H at 1.85 to 2.35 Å. At a charge of 0, with one unpaired electron and 65% of the atoms' spin on one Sc, it has 7 H at 1.91 to 2.30 Å, where Mg had 7 H at 1.85 to 2.35 Å. At a charge of −1, with two unpaired electrons and 47% of the atoms' spin on one Sc, it has 7 H at 1.90 to 2.30 Å, where Mg had 7 H at 1.85 to 2.35 Å.", "With self-interaction taken out, the study in r²SCAN traps an electron 1.10 eV from the conduction-band bottom, at a charge of 0. Methods can differ by half an eV or more on such a carrier, even on one structure.", "In r²SCAN another spin lay about as low at a charge of −1. The hybrid may not have been run with that spin, so such a charge may be more stable than it seems here."], "on_the_method": {"known_error": "Twenty donors' levels were 0.13 eV from measured ones on average, but the eight deeper than 0.1 eV were 0.3 off and the worst 1.2."}}, "run_times": {"this_property": ["Our DFT code, r²SCAN single point (22 atoms, 75 k-points): 7 s on 4 vCPUs (Intel Xeon).", "Our DFT code, HSE06 single point with band energies (22 atoms, 32 k-points, bands at 1 k-point): 15 s on 16 vCPUs (Intel Xeon).", "Our DFT code, r²SCAN single point with band energies (22 atoms, 108 k-points, bands at 4 k-points): 9 s on 4 vCPUs (Intel Xeon).", "Our DFT code, r²SCAN DFPT Γ-point phonons, permittivity and Born charges with their ground state (22 atoms, 75 k-points, further k-points of its own for the field's response): 27 s on 16 vCPUs (AMD EPYC).", "pydefect, finite-size charge corrections, 32 runs: 2 to 5 s each on 4 vCPUs (AMD EPYC), summing to 1.8 min.", "Its runs, timed or not, include those on the perfect crystal, and the semilocal search for the defect's structures."]}}